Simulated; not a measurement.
{"series": "N at the O vacancy of amorphous InGaZnO₄ in a stack of amorphous SiO₂ on amorphous InGaZnO₄ (model 2), by its depth at interface 1, amorphous InGaZnO₄ under amorphous SiO₂", "what_changes": "its depth, and with it the local bonds and strain, which differ from site to site", "about": "These values are gathered from the members' own records, and the series may have further members that aren't given here. A pair of members is compared in the methods that have both. The methods disagree on it if two put it in opposite orders, each by more than any stated margin, and it's otherwise too close to tell if one is within that margin. Signs are counted likewise. A percentage is null where the mean size is within the margin. Agreement between methods doesn't show that they're right.", "quantities": [{"quantity": "the binding energy against the free atoms or radicals, in eV, with the Fermi level at mid-gap in amorphous InGaZnO₄"}, {"quantity": "the energy that passivation takes up, in eV, with atoms exchanged with their elements and the Fermi level at mid-gap in amorphous InGaZnO₄"}, {"quantity": "the level +5/+4 with the passivant, in eV over the valence edge of amorphous InGaZnO₄", "methods_and_checks": ["Plane-wave PAW DFT, with waves that fade out about a cutoff of 510 eV and end at 561, the one k-point (¼, ¼, ¼) and 0.01 eV of Gaussian smearing. The meta-GGA r²SCAN and the screened hybrid HSE06 each relaxed all the atoms, at a fixed lattice. The learned potential PET-MAD proposed the forms. Each defect is in its lowest held charge, and a group such as OH is whole unless a note says otherwise. A layer's band edges are calculated apart, in the same functional on a k-mesh, and lined up by the potential at its inner atoms. They are the bulk material's, and lack a thin layer's confinement, though a monolayer's are those of the lone sheet. A crystal's have r²SCAN's shift from spin–orbit coupling, which nothing else has, and a glass's lie in the tails of its bands. Against 10 measured activation energies of H₂'s reaction with dangling bonds and of the H's loss, with zero-point terms, HSE06 was 0.35 eV off on average (16% of their size). That missed our marks, but beat predicting no change between like cases. The others' mean misses were: HISS 0.36 eV (17%), r²SCAN 0.39 eV (18%). At the Si and Ge of a channel, its barriers counted from H₂ in the gas were on average 0.33 eV too low (21%), and its energies to free an H atom 0.48 eV too high (18%). Some of the measured barriers count from H₂ dissolved in the oxide, which could move that first error by 0.1 eV (6%) either way. Those are all in Si, SiGe, SiC or SiO₂, and no other material's, passivant's or step's energy was checked. r²SCAN's anharmonic X–H stretches were on average 2.6% from 12 measured ones, some of them on free surfaces. That failed our check, as it did no better between like cases than predicting no change. Against 10 measured levels of dangling bonds at Si and SiC under SiO₂, HSE06 was 0.58 eV off on average (28% of the gap). That failed our check, as it did no better between like cases than predicting no change. On Si its +1/0 levels were on average 0.31 eV too low (28%), and its 0/−1 levels 0.13 eV too high (12%). Against 46 measured levels of main-group defects in bulk crystals, placed in the middle of such stacks' channels, HSE06 gave a value for 43, and was 0.13 eV off on average (7% of the gap). That missed our marks, but beat predicting no change between like cases. Against 24 measured levels of transition metals placed likewise, HSE06 was 0.18 eV off on average (13% of the gap). That passed our check. Against 9 measured levels in insulators, which are less surely assigned, HSE06 gave a value for 7, and was 0.54 eV off on average (8% of the insulator's calculated gap), mostly too low. That missed our marks, but beat predicting no change between like cases. Against 36 measured valence offsets at insulators, HSE06 was 0.73 eV off on average (36% of their size), mostly too low. That missed our marks, but beat predicting no change between like cases. HSE06's isotropic hyperfine couplings were a median of 22% from 9 measured ones. That missed our marks, but beat predicting no change between like cases. For amorphous SiO₂ on amorphous InGaZnO₄ (model 2), the HSE06 barrier for holes from amorphous InGaZnO₄ into amorphous SiO₂, as a mean over its interfaces, is 0.48 eV (30%) under one laboratory's measurement."], "members": [{"member": "at a depth of 1.2 Å (O76, which was bonded to two Zn and one In)", "note": "Bare: In HSE06's charge +2 every held start rebonded, so that the defect left the site at which it was made, or spread into the glass. A level to a charge that stayed includes that rearrangement, which needn't be undone when the carrier returns. Bare: In r²SCAN charge +2 lies 0.60 eV lower, by its relaxation alone, once the defect has moved to a site nearby, which r²SCAN's values leave out and the other functionals' include. So its levels and U with that charge don't compare with theirs. Bare: In charge +2 the atoms ended in different forms in HSE06 and r²SCAN, so part of their difference is one of structure. With the passivant: In r²SCAN charge +3 lies 0.73 eV lower, by its relaxation alone, once the defect has moved to a site nearby, which isn't counted here. With the passivant: In HSE06 these atoms have left their sites in the clean stack, by up to 3.8 Å: in charge +5, O77, O120 and O134; in charge +4, O120 and O134; in charge +3, O77. The energies and levels of such a charge include that rearrangement. With the passivant: In HSE06's charge +5 and +4 the stack has rebonded well beyond the defect, and an atom over 5 Å away has moved by over 1 Å. Its energy and levels include that rearrangement. With the passivant: In HSE06 the far atoms' potential fits the model of charge +5 and +4 poorly, so its correction is less sure. "}, {"member": "at a depth of 2.3 Å (O106, which was bonded to one Ga, one In and one Zn)", "note": "Bare: In HSE06's charge +2 every held start rebonded, so that the defect left the site at which it was made, or spread into the glass. A level to a charge that stayed includes that rearrangement, which needn't be undone when the carrier returns. Bare: In HSE06 these atoms have left their sites in the clean stack, by up to 3.5 Å: in charge 0, Ga19 and Zn44. The energies and levels of such a charge include that rearrangement. Bare: In charge 0 the atoms ended in different forms in HSE06 and r²SCAN, so part of their difference is one of structure. With the passivant: In HSE06 these atoms have left their sites in the clean stack, by up to 2.9 Å: in charge +5 and +4, O113, O127 and O183; in charge +3, +2 and +1, O113 and O183. The energies and levels of such a charge include that rearrangement. With the passivant: In charge +3 the atoms ended in different forms in HSE06 and r²SCAN, so part of their difference is one of structure. With the passivant: In HSE06's charge +5, +4, +3, +2 and +1 the stack has rebonded well beyond the defect, and an atom over 5 Å away has moved by over 1 Å. Its energy and levels include that rearrangement. With the passivant: In HSE06 the far atoms' potential fits the model of charge +5, +4 and +3 poorly, so its correction is less sure.", "HSE06": 1.34, "HISS": 1.71, "TASK": 0.64}, {"member": "at a depth of 3.2 Å (O131, which was bonded to two Ga and one Zn)", "note": "In HSE06's charge +5 the passivant has left the vacancy's neighbours, and bonds only to O75 and O86. That charge's energies and levels are those of the open vacancy with the passivant beside it. In HSE06's charge +4 the passivant has left the vacancy's neighbours, and bonds only to O75 and O86. That charge's energies and levels are those of the open vacancy with the passivant beside it. Bare: In r²SCAN charge +2 lies 1.48 eV lower, by its relaxation alone, once the defect has moved to a site nearby, which isn't counted here. Bare: In charge +2 and 0 the atoms ended in different forms in HSE06 and r²SCAN, so part of their difference is one of structure. With the passivant: In HSE06 these atoms have left their sites in the clean stack, by up to 1.8 Å: in charge +5 and +4, Ga20. The energies and levels of such a charge include that rearrangement. With the passivant: In charge 0 the atoms ended in different forms in HSE06 and r²SCAN, so part of their difference is one of structure. With the passivant: In HSE06's charge +5 and +4 the stack has rebonded well beyond the defect, and an atom over 5 Å away has moved by over 1 Å. Its energy and levels include that rearrangement. With the passivant: In HSE06 the far atoms' potential fits the model of charge +5 and +4 poorly, so its correction is less sure. "}, {"member": "at a depth of 6.6 Å (O110, which was bonded to three Ga and one In)", "note": "In HSE06's charge +5 the passivant has left the vacancy's neighbours, and bonds only to O208 and O119. The vacancy has itself moved or spread, so that charge's energies and levels include a rearrangement, which the bare defect's may lack. In HSE06's charge +4 the passivated vacancy has moved or spread, by the test that the bare one has. Such a charge's energies and levels include that rearrangement. Bare: In r²SCAN charge +2 lies 0.92 eV lower, by its relaxation alone, once the defect has moved to a site nearby, which isn't counted here. Bare: In charge +2 and 0 the atoms ended in different forms in HSE06 and r²SCAN, so part of their difference is one of structure. With the passivant: In r²SCAN charge +1 lies 0.12 eV lower, by its relaxation alone, once the defect has moved to a site nearby, which isn't counted here. With the passivant: In HSE06 these atoms have left their sites in the clean stack, by up to 3.2 Å: in charge +5, +3, +2 and +1, O119; in charge +4, N246 and O119. The energies and levels of such a charge include that rearrangement. With the passivant: In charge +1 the atoms ended in different forms in HSE06 and r²SCAN, so part of their difference is one of structure. With the passivant: In HSE06's charge +5 and +4 the stack has rebonded well beyond the defect, and an atom over 5 Å away has moved by over 1 Å. Its energy and levels include that rearrangement. With the passivant: In HSE06 the far atoms' potential fits the model of charge +5 and +4 poorly, so its correction is less sure. "}]}, {"quantity": "the level +4/+3 with the passivant, in eV over the valence edge of amorphous InGaZnO₄", "methods_and_checks": ["Plane-wave PAW DFT, with waves that fade out about a cutoff of 510 eV and end at 561, the one k-point (¼, ¼, ¼) and 0.01 eV of Gaussian smearing. The meta-GGA r²SCAN and the screened hybrid HSE06 each relaxed all the atoms, at a fixed lattice. The learned potential PET-MAD proposed the forms. Each defect is in its lowest held charge, and a group such as OH is whole unless a note says otherwise. A layer's band edges are calculated apart, in the same functional on a k-mesh, and lined up by the potential at its inner atoms. They are the bulk material's, and lack a thin layer's confinement, though a monolayer's are those of the lone sheet. A crystal's have r²SCAN's shift from spin–orbit coupling, which nothing else has, and a glass's lie in the tails of its bands. Against 10 measured activation energies of H₂'s reaction with dangling bonds and of the H's loss, with zero-point terms, HSE06 was 0.35 eV off on average (16% of their size). That missed our marks, but beat predicting no change between like cases. The others' mean misses were: HISS 0.36 eV (17%), r²SCAN 0.39 eV (18%). At the Si and Ge of a channel, its barriers counted from H₂ in the gas were on average 0.33 eV too low (21%), and its energies to free an H atom 0.48 eV too high (18%). Some of the measured barriers count from H₂ dissolved in the oxide, which could move that first error by 0.1 eV (6%) either way. Those are all in Si, SiGe, SiC or SiO₂, and no other material's, passivant's or step's energy was checked. r²SCAN's anharmonic X–H stretches were on average 2.6% from 12 measured ones, some of them on free surfaces. That failed our check, as it did no better between like cases than predicting no change. Against 10 measured levels of dangling bonds at Si and SiC under SiO₂, HSE06 was 0.58 eV off on average (28% of the gap). That failed our check, as it did no better between like cases than predicting no change. On Si its +1/0 levels were on average 0.31 eV too low (28%), and its 0/−1 levels 0.13 eV too high (12%). Against 46 measured levels of main-group defects in bulk crystals, placed in the middle of such stacks' channels, HSE06 gave a value for 43, and was 0.13 eV off on average (7% of the gap). That missed our marks, but beat predicting no change between like cases. Against 24 measured levels of transition metals placed likewise, HSE06 was 0.18 eV off on average (13% of the gap). That passed our check. Against 9 measured levels in insulators, which are less surely assigned, HSE06 gave a value for 7, and was 0.54 eV off on average (8% of the insulator's calculated gap), mostly too low. That missed our marks, but beat predicting no change between like cases. Against 36 measured valence offsets at insulators, HSE06 was 0.73 eV off on average (36% of their size), mostly too low. That missed our marks, but beat predicting no change between like cases. HSE06's isotropic hyperfine couplings were a median of 22% from 9 measured ones. That missed our marks, but beat predicting no change between like cases. For amorphous SiO₂ on amorphous InGaZnO₄ (model 2), the HSE06 barrier for holes from amorphous InGaZnO₄ into amorphous SiO₂, as a mean over its interfaces, is 0.48 eV (30%) under one laboratory's measurement."], "members": [{"member": "at a depth of 1.2 Å (O76, which was bonded to two Zn and one In)", "note": "In HSE06 these two charges are never the lowest together. Bare: In HSE06's charge +2 every held start rebonded, so that the defect left the site at which it was made, or spread into the glass. A level to a charge that stayed includes that rearrangement, which needn't be undone when the carrier returns. Bare: In r²SCAN charge +2 lies 0.60 eV lower, by its relaxation alone, once the defect has moved to a site nearby, which r²SCAN's values leave out and the other functionals' include. So its levels and U with that charge don't compare with theirs. Bare: In charge +2 the atoms ended in different forms in HSE06 and r²SCAN, so part of their difference is one of structure. With the passivant: In r²SCAN charge +3 lies 0.73 eV lower, by its relaxation alone, once the defect has moved to a site nearby, which isn't counted here. With the passivant: In HSE06 these atoms have left their sites in the clean stack, by up to 3.8 Å: in charge +5, O77, O120 and O134; in charge +4, O120 and O134; in charge +3, O77. The energies and levels of such a charge include that rearrangement. With the passivant: In HSE06's charge +5 and +4 the stack has rebonded well beyond the defect, and an atom over 5 Å away has moved by over 1 Å. Its energy and levels include that rearrangement. With the passivant: In HSE06 the far atoms' potential fits the model of charge +5 and +4 poorly, so its correction is less sure. "}, {"member": "at a depth of 2.3 Å (O106, which was bonded to one Ga, one In and one Zn)", "note": "In HSE06 these two charges are never the lowest together. Bare: In HSE06's charge +2 every held start rebonded, so that the defect left the site at which it was made, or spread into the glass. A level to a charge that stayed includes that rearrangement, which needn't be undone when the carrier returns. Bare: In HSE06 these atoms have left their sites in the clean stack, by up to 3.5 Å: in charge 0, Ga19 and Zn44. The energies and levels of such a charge include that rearrangement. Bare: In charge 0 the atoms ended in different forms in HSE06 and r²SCAN, so part of their difference is one of structure. With the passivant: In HSE06 these atoms have left their sites in the clean stack, by up to 2.9 Å: in charge +5 and +4, O113, O127 and O183; in charge +3, +2 and +1, O113 and O183. The energies and levels of such a charge include that rearrangement. With the passivant: In charge +3 the atoms ended in different forms in HSE06 and r²SCAN, so part of their difference is one of structure. With the passivant: In HSE06's charge +5, +4, +3, +2 and +1 the stack has rebonded well beyond the defect, and an atom over 5 Å away has moved by over 1 Å. Its energy and levels include that rearrangement. With the passivant: In HSE06 the far atoms' potential fits the model of charge +5, +4 and +3 poorly, so its correction is less sure.", "HSE06": 2.02, "TASK": 0.25, "r²SCAN": 0.9}, {"member": "at a depth of 6.6 Å (O110, which was bonded to three Ga and one In)", "note": "In HSE06 these two charges are never the lowest together. In HSE06's charge +5 the passivant has left the vacancy's neighbours, and bonds only to O208 and O119. The vacancy has itself moved or spread, so that charge's energies and levels include a rearrangement, which the bare defect's may lack. In HSE06's charge +4 the passivated vacancy has moved or spread, by the test that the bare one has. Such a charge's energies and levels include that rearrangement. Bare: In r²SCAN charge +2 lies 0.92 eV lower, by its relaxation alone, once the defect has moved to a site nearby, which isn't counted here. Bare: In charge +2 and 0 the atoms ended in different forms in HSE06 and r²SCAN, so part of their difference is one of structure. With the passivant: In r²SCAN charge +1 lies 0.12 eV lower, by its relaxation alone, once the defect has moved to a site nearby, which isn't counted here. With the passivant: In HSE06 these atoms have left their sites in the clean stack, by up to 3.2 Å: in charge +5, +3, +2 and +1, O119; in charge +4, N246 and O119. The energies and levels of such a charge include that rearrangement. With the passivant: In charge +1 the atoms ended in different forms in HSE06 and r²SCAN, so part of their difference is one of structure. With the passivant: In HSE06's charge +5 and +4 the stack has rebonded well beyond the defect, and an atom over 5 Å away has moved by over 1 Å. Its energy and levels include that rearrangement. With the passivant: In HSE06 the far atoms' potential fits the model of charge +5 and +4 poorly, so its correction is less sure. ", "r²SCAN": 0.7}]}, {"quantity": "the level +4/+1 with the passivant, in eV over the valence edge of amorphous InGaZnO₄", "methods_and_checks": ["Plane-wave PAW DFT, with waves that fade out about a cutoff of 510 eV and end at 561, the one k-point (¼, ¼, ¼) and 0.01 eV of Gaussian smearing. The meta-GGA r²SCAN and the screened hybrid HSE06 each relaxed all the atoms, at a fixed lattice. The learned potential PET-MAD proposed the forms. Each defect is in its lowest held charge, and a group such as OH is whole unless a note says otherwise. A layer's band edges are calculated apart, in the same functional on a k-mesh, and lined up by the potential at its inner atoms. They are the bulk material's, and lack a thin layer's confinement, though a monolayer's are those of the lone sheet. A crystal's have r²SCAN's shift from spin–orbit coupling, which nothing else has, and a glass's lie in the tails of its bands. Against 10 measured activation energies of H₂'s reaction with dangling bonds and of the H's loss, with zero-point terms, HSE06 was 0.35 eV off on average (16% of their size). That missed our marks, but beat predicting no change between like cases. The others' mean misses were: HISS 0.36 eV (17%), r²SCAN 0.39 eV (18%). At the Si and Ge of a channel, its barriers counted from H₂ in the gas were on average 0.33 eV too low (21%), and its energies to free an H atom 0.48 eV too high (18%). Some of the measured barriers count from H₂ dissolved in the oxide, which could move that first error by 0.1 eV (6%) either way. Those are all in Si, SiGe, SiC or SiO₂, and no other material's, passivant's or step's energy was checked. r²SCAN's anharmonic X–H stretches were on average 2.6% from 12 measured ones, some of them on free surfaces. That failed our check, as it did no better between like cases than predicting no change. Against 10 measured levels of dangling bonds at Si and SiC under SiO₂, HSE06 was 0.58 eV off on average (28% of the gap). That failed our check, as it did no better between like cases than predicting no change. On Si its +1/0 levels were on average 0.31 eV too low (28%), and its 0/−1 levels 0.13 eV too high (12%). Against 46 measured levels of main-group defects in bulk crystals, placed in the middle of such stacks' channels, HSE06 gave a value for 43, and was 0.13 eV off on average (7% of the gap). That missed our marks, but beat predicting no change between like cases. Against 24 measured levels of transition metals placed likewise, HSE06 was 0.18 eV off on average (13% of the gap). That passed our check. Against 9 measured levels in insulators, which are less surely assigned, HSE06 gave a value for 7, and was 0.54 eV off on average (8% of the insulator's calculated gap), mostly too low. That missed our marks, but beat predicting no change between like cases. Against 36 measured valence offsets at insulators, HSE06 was 0.73 eV off on average (36% of their size), mostly too low. That missed our marks, but beat predicting no change between like cases. HSE06's isotropic hyperfine couplings were a median of 22% from 9 measured ones. That missed our marks, but beat predicting no change between like cases. For amorphous SiO₂ on amorphous InGaZnO₄ (model 2), the HSE06 barrier for holes from amorphous InGaZnO₄ into amorphous SiO₂, as a mean over its interfaces, is 0.48 eV (30%) under one laboratory's measurement."], "members": [{"member": "at a depth of 1.2 Å (O76, which was bonded to two Zn and one In)", "note": "Bare: In HSE06's charge +2 every held start rebonded, so that the defect left the site at which it was made, or spread into the glass. A level to a charge that stayed includes that rearrangement, which needn't be undone when the carrier returns. Bare: In r²SCAN charge +2 lies 0.60 eV lower, by its relaxation alone, once the defect has moved to a site nearby, which r²SCAN's values leave out and the other functionals' include. So its levels and U with that charge don't compare with theirs. Bare: In charge +2 the atoms ended in different forms in HSE06 and r²SCAN, so part of their difference is one of structure. With the passivant: In r²SCAN charge +3 lies 0.73 eV lower, by its relaxation alone, once the defect has moved to a site nearby, which isn't counted here. With the passivant: In HSE06 these atoms have left their sites in the clean stack, by up to 3.8 Å: in charge +5, O77, O120 and O134; in charge +4, O120 and O134; in charge +3, O77. The energies and levels of such a charge include that rearrangement. With the passivant: In HSE06's charge +5 and +4 the stack has rebonded well beyond the defect, and an atom over 5 Å away has moved by over 1 Å. Its energy and levels include that rearrangement. With the passivant: In HSE06 the far atoms' potential fits the model of charge +5 and +4 poorly, so its correction is less sure. ", "r²SCAN": 0.52}, {"member": "at a depth of 3.2 Å (O131, which was bonded to two Ga and one Zn)", "note": "In HSE06 these two charges are never the lowest together. In HSE06's charge +5 the passivant has left the vacancy's neighbours, and bonds only to O75 and O86. That charge's energies and levels are those of the open vacancy with the passivant beside it. In HSE06's charge +4 the passivant has left the vacancy's neighbours, and bonds only to O75 and O86. That charge's energies and levels are those of the open vacancy with the passivant beside it. Bare: In r²SCAN charge +2 lies 1.48 eV lower, by its relaxation alone, once the defect has moved to a site nearby, which isn't counted here. Bare: In charge +2 and 0 the atoms ended in different forms in HSE06 and r²SCAN, so part of their difference is one of structure. With the passivant: In HSE06 these atoms have left their sites in the clean stack, by up to 1.8 Å: in charge +5 and +4, Ga20. The energies and levels of such a charge include that rearrangement. With the passivant: In charge 0 the atoms ended in different forms in HSE06 and r²SCAN, so part of their difference is one of structure. With the passivant: In HSE06's charge +5 and +4 the stack has rebonded well beyond the defect, and an atom over 5 Å away has moved by over 1 Å. Its energy and levels include that rearrangement. With the passivant: In HSE06 the far atoms' potential fits the model of charge +5 and +4 poorly, so its correction is less sure. "}]}, {"quantity": "the level +3/+2 with the passivant, in eV over the valence edge of amorphous InGaZnO₄", "methods_and_checks": ["Plane-wave PAW DFT, with waves that fade out about a cutoff of 510 eV and end at 561, the one k-point (¼, ¼, ¼) and 0.01 eV of Gaussian smearing. The meta-GGA r²SCAN and the screened hybrid HSE06 each relaxed all the atoms, at a fixed lattice. The learned potential PET-MAD proposed the forms. Each defect is in its lowest held charge, and a group such as OH is whole unless a note says otherwise. A layer's band edges are calculated apart, in the same functional on a k-mesh, and lined up by the potential at its inner atoms. They are the bulk material's, and lack a thin layer's confinement, though a monolayer's are those of the lone sheet. A crystal's have r²SCAN's shift from spin–orbit coupling, which nothing else has, and a glass's lie in the tails of its bands. Against 10 measured activation energies of H₂'s reaction with dangling bonds and of the H's loss, with zero-point terms, HSE06 was 0.35 eV off on average (16% of their size). That missed our marks, but beat predicting no change between like cases. The others' mean misses were: HISS 0.36 eV (17%), r²SCAN 0.39 eV (18%). At the Si and Ge of a channel, its barriers counted from H₂ in the gas were on average 0.33 eV too low (21%), and its energies to free an H atom 0.48 eV too high (18%). Some of the measured barriers count from H₂ dissolved in the oxide, which could move that first error by 0.1 eV (6%) either way. Those are all in Si, SiGe, SiC or SiO₂, and no other material's, passivant's or step's energy was checked. r²SCAN's anharmonic X–H stretches were on average 2.6% from 12 measured ones, some of them on free surfaces. That failed our check, as it did no better between like cases than predicting no change. Against 10 measured levels of dangling bonds at Si and SiC under SiO₂, HSE06 was 0.58 eV off on average (28% of the gap). That failed our check, as it did no better between like cases than predicting no change. On Si its +1/0 levels were on average 0.31 eV too low (28%), and its 0/−1 levels 0.13 eV too high (12%). Against 46 measured levels of main-group defects in bulk crystals, placed in the middle of such stacks' channels, HSE06 gave a value for 43, and was 0.13 eV off on average (7% of the gap). That missed our marks, but beat predicting no change between like cases. Against 24 measured levels of transition metals placed likewise, HSE06 was 0.18 eV off on average (13% of the gap). That passed our check. Against 9 measured levels in insulators, which are less surely assigned, HSE06 gave a value for 7, and was 0.54 eV off on average (8% of the insulator's calculated gap), mostly too low. That missed our marks, but beat predicting no change between like cases. Against 36 measured valence offsets at insulators, HSE06 was 0.73 eV off on average (36% of their size), mostly too low. That missed our marks, but beat predicting no change between like cases. HSE06's isotropic hyperfine couplings were a median of 22% from 9 measured ones. That missed our marks, but beat predicting no change between like cases. For amorphous SiO₂ on amorphous InGaZnO₄ (model 2), the HSE06 barrier for holes from amorphous InGaZnO₄ into amorphous SiO₂, as a mean over its interfaces, is 0.48 eV (30%) under one laboratory's measurement."], "members": [{"member": "at a depth of 1.2 Å (O76, which was bonded to two Zn and one In)", "note": "In HSE06 these two charges are never the lowest together. Bare: In HSE06's charge +2 every held start rebonded, so that the defect left the site at which it was made, or spread into the glass. A level to a charge that stayed includes that rearrangement, which needn't be undone when the carrier returns. Bare: In r²SCAN charge +2 lies 0.60 eV lower, by its relaxation alone, once the defect has moved to a site nearby, which r²SCAN's values leave out and the other functionals' include. So its levels and U with that charge don't compare with theirs. Bare: In charge +2 the atoms ended in different forms in HSE06 and r²SCAN, so part of their difference is one of structure. With the passivant: In r²SCAN charge +3 lies 0.73 eV lower, by its relaxation alone, once the defect has moved to a site nearby, which isn't counted here. With the passivant: In HSE06 these atoms have left their sites in the clean stack, by up to 3.8 Å: in charge +5, O77, O120 and O134; in charge +4, O120 and O134; in charge +3, O77. The energies and levels of such a charge include that rearrangement. With the passivant: In HSE06's charge +5 and +4 the stack has rebonded well beyond the defect, and an atom over 5 Å away has moved by over 1 Å. Its energy and levels include that rearrangement. With the passivant: In HSE06 the far atoms' potential fits the model of charge +5 and +4 poorly, so its correction is less sure. ", "HSE06": 0.7}, {"member": "at a depth of 2.3 Å (O106, which was bonded to one Ga, one In and one Zn)", "note": "In HSE06 these two charges are never the lowest together. Bare: In HSE06's charge +2 every held start rebonded, so that the defect left the site at which it was made, or spread into the glass. A level to a charge that stayed includes that rearrangement, which needn't be undone when the carrier returns. Bare: In HSE06 these atoms have left their sites in the clean stack, by up to 3.5 Å: in charge 0, Ga19 and Zn44. The energies and levels of such a charge include that rearrangement. Bare: In charge 0 the atoms ended in different forms in HSE06 and r²SCAN, so part of their difference is one of structure. With the passivant: In HSE06 these atoms have left their sites in the clean stack, by up to 2.9 Å: in charge +5 and +4, O113, O127 and O183; in charge +3, +2 and +1, O113 and O183. The energies and levels of such a charge include that rearrangement. With the passivant: In charge +3 the atoms ended in different forms in HSE06 and r²SCAN, so part of their difference is one of structure. With the passivant: In HSE06's charge +5, +4, +3, +2 and +1 the stack has rebonded well beyond the defect, and an atom over 5 Å away has moved by over 1 Å. Its energy and levels include that rearrangement. With the passivant: In HSE06 the far atoms' potential fits the model of charge +5, +4 and +3 poorly, so its correction is less sure.", "HISS": 1.25, "TASK": 0.31, "r²SCAN": -0.13}, {"member": "at a depth of 6.6 Å (O110, which was bonded to three Ga and one In)", "note": "In HSE06 these two charges are never the lowest together. In HSE06's charge +5 the passivant has left the vacancy's neighbours, and bonds only to O208 and O119. The vacancy has itself moved or spread, so that charge's energies and levels include a rearrangement, which the bare defect's may lack. In HSE06's charge +4 the passivated vacancy has moved or spread, by the test that the bare one has. Such a charge's energies and levels include that rearrangement. Bare: In r²SCAN charge +2 lies 0.92 eV lower, by its relaxation alone, once the defect has moved to a site nearby, which isn't counted here. Bare: In charge +2 and 0 the atoms ended in different forms in HSE06 and r²SCAN, so part of their difference is one of structure. With the passivant: In r²SCAN charge +1 lies 0.12 eV lower, by its relaxation alone, once the defect has moved to a site nearby, which isn't counted here. With the passivant: In HSE06 these atoms have left their sites in the clean stack, by up to 3.2 Å: in charge +5, +3, +2 and +1, O119; in charge +4, N246 and O119. The energies and levels of such a charge include that rearrangement. With the passivant: In charge +1 the atoms ended in different forms in HSE06 and r²SCAN, so part of their difference is one of structure. With the passivant: In HSE06's charge +5 and +4 the stack has rebonded well beyond the defect, and an atom over 5 Å away has moved by over 1 Å. Its energy and levels include that rearrangement. With the passivant: In HSE06 the far atoms' potential fits the model of charge +5 and +4 poorly, so its correction is less sure. ", "TASK": 0.03, "r²SCAN": -0.02}]}, {"quantity": "the level +2/+1 with the passivant, in eV over the valence edge of amorphous InGaZnO₄", "methods_and_checks": ["Plane-wave PAW DFT, with waves that fade out about a cutoff of 510 eV and end at 561, the one k-point (¼, ¼, ¼) and 0.01 eV of Gaussian smearing. The meta-GGA r²SCAN and the screened hybrid HSE06 each relaxed all the atoms, at a fixed lattice. The learned potential PET-MAD proposed the forms. Each defect is in its lowest held charge, and a group such as OH is whole unless a note says otherwise. A layer's band edges are calculated apart, in the same functional on a k-mesh, and lined up by the potential at its inner atoms. They are the bulk material's, and lack a thin layer's confinement, though a monolayer's are those of the lone sheet. A crystal's have r²SCAN's shift from spin–orbit coupling, which nothing else has, and a glass's lie in the tails of its bands. Against 10 measured activation energies of H₂'s reaction with dangling bonds and of the H's loss, with zero-point terms, HSE06 was 0.35 eV off on average (16% of their size). That missed our marks, but beat predicting no change between like cases. The others' mean misses were: HISS 0.36 eV (17%), r²SCAN 0.39 eV (18%). At the Si and Ge of a channel, its barriers counted from H₂ in the gas were on average 0.33 eV too low (21%), and its energies to free an H atom 0.48 eV too high (18%). Some of the measured barriers count from H₂ dissolved in the oxide, which could move that first error by 0.1 eV (6%) either way. Those are all in Si, SiGe, SiC or SiO₂, and no other material's, passivant's or step's energy was checked. r²SCAN's anharmonic X–H stretches were on average 2.6% from 12 measured ones, some of them on free surfaces. That failed our check, as it did no better between like cases than predicting no change. Against 10 measured levels of dangling bonds at Si and SiC under SiO₂, HSE06 was 0.58 eV off on average (28% of the gap). That failed our check, as it did no better between like cases than predicting no change. On Si its +1/0 levels were on average 0.31 eV too low (28%), and its 0/−1 levels 0.13 eV too high (12%). Against 46 measured levels of main-group defects in bulk crystals, placed in the middle of such stacks' channels, HSE06 gave a value for 43, and was 0.13 eV off on average (7% of the gap). That missed our marks, but beat predicting no change between like cases. Against 24 measured levels of transition metals placed likewise, HSE06 was 0.18 eV off on average (13% of the gap). That passed our check. Against 9 measured levels in insulators, which are less surely assigned, HSE06 gave a value for 7, and was 0.54 eV off on average (8% of the insulator's calculated gap), mostly too low. That missed our marks, but beat predicting no change between like cases. Against 36 measured valence offsets at insulators, HSE06 was 0.73 eV off on average (36% of their size), mostly too low. That missed our marks, but beat predicting no change between like cases. HSE06's isotropic hyperfine couplings were a median of 22% from 9 measured ones. That missed our marks, but beat predicting no change between like cases. For amorphous SiO₂ on amorphous InGaZnO₄ (model 2), the HSE06 barrier for holes from amorphous InGaZnO₄ into amorphous SiO₂, as a mean over its interfaces, is 0.48 eV (30%) under one laboratory's measurement."], "members": [{"member": "at a depth of 1.2 Å (O76, which was bonded to two Zn and one In)", "note": "In HSE06 these two charges are never the lowest together. Bare: In HSE06's charge +2 every held start rebonded, so that the defect left the site at which it was made, or spread into the glass. A level to a charge that stayed includes that rearrangement, which needn't be undone when the carrier returns. Bare: In r²SCAN charge +2 lies 0.60 eV lower, by its relaxation alone, once the defect has moved to a site nearby, which r²SCAN's values leave out and the other functionals' include. So its levels and U with that charge don't compare with theirs. Bare: In charge +2 the atoms ended in different forms in HSE06 and r²SCAN, so part of their difference is one of structure. With the passivant: In r²SCAN charge +3 lies 0.73 eV lower, by its relaxation alone, once the defect has moved to a site nearby, which isn't counted here. With the passivant: In HSE06 these atoms have left their sites in the clean stack, by up to 3.8 Å: in charge +5, O77, O120 and O134; in charge +4, O120 and O134; in charge +3, O77. The energies and levels of such a charge include that rearrangement. With the passivant: In HSE06's charge +5 and +4 the stack has rebonded well beyond the defect, and an atom over 5 Å away has moved by over 1 Å. Its energy and levels include that rearrangement. With the passivant: In HSE06 the far atoms' potential fits the model of charge +5 and +4 poorly, so its correction is less sure. ", "r²SCAN": 0.06}, {"member": "at a depth of 2.3 Å (O106, which was bonded to one Ga, one In and one Zn)", "note": "Bare: In HSE06's charge +2 every held start rebonded, so that the defect left the site at which it was made, or spread into the glass. A level to a charge that stayed includes that rearrangement, which needn't be undone when the carrier returns. Bare: In HSE06 these atoms have left their sites in the clean stack, by up to 3.5 Å: in charge 0, Ga19 and Zn44. The energies and levels of such a charge include that rearrangement. Bare: In charge 0 the atoms ended in different forms in HSE06 and r²SCAN, so part of their difference is one of structure. With the passivant: In HSE06 these atoms have left their sites in the clean stack, by up to 2.9 Å: in charge +5 and +4, O113, O127 and O183; in charge +3, +2 and +1, O113 and O183. The energies and levels of such a charge include that rearrangement. With the passivant: In charge +3 the atoms ended in different forms in HSE06 and r²SCAN, so part of their difference is one of structure. With the passivant: In HSE06's charge +5, +4, +3, +2 and +1 the stack has rebonded well beyond the defect, and an atom over 5 Å away has moved by over 1 Å. Its energy and levels include that rearrangement. With the passivant: In HSE06 the far atoms' potential fits the model of charge +5, +4 and +3 poorly, so its correction is less sure."}, {"member": "at a depth of 6.6 Å (O110, which was bonded to three Ga and one In)", "note": "In HSE06 these two charges are never the lowest together. In HSE06's charge +5 the passivant has left the vacancy's neighbours, and bonds only to O208 and O119. The vacancy has itself moved or spread, so that charge's energies and levels include a rearrangement, which the bare defect's may lack. In HSE06's charge +4 the passivated vacancy has moved or spread, by the test that the bare one has. Such a charge's energies and levels include that rearrangement. Bare: In r²SCAN charge +2 lies 0.92 eV lower, by its relaxation alone, once the defect has moved to a site nearby, which isn't counted here. Bare: In charge +2 and 0 the atoms ended in different forms in HSE06 and r²SCAN, so part of their difference is one of structure. With the passivant: In r²SCAN charge +1 lies 0.12 eV lower, by its relaxation alone, once the defect has moved to a site nearby, which isn't counted here. With the passivant: In HSE06 these atoms have left their sites in the clean stack, by up to 3.2 Å: in charge +5, +3, +2 and +1, O119; in charge +4, N246 and O119. The energies and levels of such a charge include that rearrangement. With the passivant: In charge +1 the atoms ended in different forms in HSE06 and r²SCAN, so part of their difference is one of structure. With the passivant: In HSE06's charge +5 and +4 the stack has rebonded well beyond the defect, and an atom over 5 Å away has moved by over 1 Å. Its energy and levels include that rearrangement. With the passivant: In HSE06 the far atoms' potential fits the model of charge +5 and +4 poorly, so its correction is less sure. ", "HSE06": 1.84, "HISS": 2.43, "TASK": 1.01, "r²SCAN": 0.95}]}, {"quantity": "the level +1/0 with the passivant, in eV over the valence edge of amorphous InGaZnO₄", "methods_and_checks": ["Plane-wave PAW DFT, with waves that fade out about a cutoff of 510 eV and end at 561, the one k-point (¼, ¼, ¼) and 0.01 eV of Gaussian smearing. The meta-GGA r²SCAN and the screened hybrid HSE06 each relaxed all the atoms, at a fixed lattice. The learned potential PET-MAD proposed the forms. Each defect is in its lowest held charge, and a group such as OH is whole unless a note says otherwise. A layer's band edges are calculated apart, in the same functional on a k-mesh, and lined up by the potential at its inner atoms. They are the bulk material's, and lack a thin layer's confinement, though a monolayer's are those of the lone sheet. A crystal's have r²SCAN's shift from spin–orbit coupling, which nothing else has, and a glass's lie in the tails of its bands. Against 10 measured activation energies of H₂'s reaction with dangling bonds and of the H's loss, with zero-point terms, HSE06 was 0.35 eV off on average (16% of their size). That missed our marks, but beat predicting no change between like cases. The others' mean misses were: HISS 0.36 eV (17%), r²SCAN 0.39 eV (18%). At the Si and Ge of a channel, its barriers counted from H₂ in the gas were on average 0.33 eV too low (21%), and its energies to free an H atom 0.48 eV too high (18%). Some of the measured barriers count from H₂ dissolved in the oxide, which could move that first error by 0.1 eV (6%) either way. Those are all in Si, SiGe, SiC or SiO₂, and no other material's, passivant's or step's energy was checked. r²SCAN's anharmonic X–H stretches were on average 2.6% from 12 measured ones, some of them on free surfaces. That failed our check, as it did no better between like cases than predicting no change. Against 10 measured levels of dangling bonds at Si and SiC under SiO₂, HSE06 was 0.58 eV off on average (28% of the gap). That failed our check, as it did no better between like cases than predicting no change. On Si its +1/0 levels were on average 0.31 eV too low (28%), and its 0/−1 levels 0.13 eV too high (12%). Against 46 measured levels of main-group defects in bulk crystals, placed in the middle of such stacks' channels, HSE06 gave a value for 43, and was 0.13 eV off on average (7% of the gap). That missed our marks, but beat predicting no change between like cases. Against 24 measured levels of transition metals placed likewise, HSE06 was 0.18 eV off on average (13% of the gap). That passed our check. Against 9 measured levels in insulators, which are less surely assigned, HSE06 gave a value for 7, and was 0.54 eV off on average (8% of the insulator's calculated gap), mostly too low. That missed our marks, but beat predicting no change between like cases. Against 36 measured valence offsets at insulators, HSE06 was 0.73 eV off on average (36% of their size), mostly too low. That missed our marks, but beat predicting no change between like cases. HSE06's isotropic hyperfine couplings were a median of 22% from 9 measured ones. That missed our marks, but beat predicting no change between like cases. For amorphous SiO₂ on amorphous InGaZnO₄ (model 2), the HSE06 barrier for holes from amorphous InGaZnO₄ into amorphous SiO₂, as a mean over its interfaces, is 0.48 eV (30%) under one laboratory's measurement."], "members": [{"member": "at a depth of 1.2 Å (O76, which was bonded to two Zn and one In)", "note": "Bare: In HSE06's charge +2 every held start rebonded, so that the defect left the site at which it was made, or spread into the glass. A level to a charge that stayed includes that rearrangement, which needn't be undone when the carrier returns. Bare: In r²SCAN charge +2 lies 0.60 eV lower, by its relaxation alone, once the defect has moved to a site nearby, which r²SCAN's values leave out and the other functionals' include. So its levels and U with that charge don't compare with theirs. Bare: In charge +2 the atoms ended in different forms in HSE06 and r²SCAN, so part of their difference is one of structure. With the passivant: In r²SCAN charge +3 lies 0.73 eV lower, by its relaxation alone, once the defect has moved to a site nearby, which isn't counted here. With the passivant: In HSE06 these atoms have left their sites in the clean stack, by up to 3.8 Å: in charge +5, O77, O120 and O134; in charge +4, O120 and O134; in charge +3, O77. The energies and levels of such a charge include that rearrangement. With the passivant: In HSE06's charge +5 and +4 the stack has rebonded well beyond the defect, and an atom over 5 Å away has moved by over 1 Å. Its energy and levels include that rearrangement. With the passivant: In HSE06 the far atoms' potential fits the model of charge +5 and +4 poorly, so its correction is less sure. ", "HSE06": 2.05, "HISS": 2.47, "TASK": 0.67, "r²SCAN": 0.95}, {"member": "at a depth of 2.3 Å (O106, which was bonded to one Ga, one In and one Zn)", "note": "In HSE06 these two charges are never the lowest together. Bare: In HSE06's charge +2 every held start rebonded, so that the defect left the site at which it was made, or spread into the glass. A level to a charge that stayed includes that rearrangement, which needn't be undone when the carrier returns. Bare: In HSE06 these atoms have left their sites in the clean stack, by up to 3.5 Å: in charge 0, Ga19 and Zn44. The energies and levels of such a charge include that rearrangement. Bare: In charge 0 the atoms ended in different forms in HSE06 and r²SCAN, so part of their difference is one of structure. With the passivant: In HSE06 these atoms have left their sites in the clean stack, by up to 2.9 Å: in charge +5 and +4, O113, O127 and O183; in charge +3, +2 and +1, O113 and O183. The energies and levels of such a charge include that rearrangement. With the passivant: In charge +3 the atoms ended in different forms in HSE06 and r²SCAN, so part of their difference is one of structure. With the passivant: In HSE06's charge +5, +4, +3, +2 and +1 the stack has rebonded well beyond the defect, and an atom over 5 Å away has moved by over 1 Å. Its energy and levels include that rearrangement. With the passivant: In HSE06 the far atoms' potential fits the model of charge +5, +4 and +3 poorly, so its correction is less sure."}, {"member": "at a depth of 3.2 Å (O131, which was bonded to two Ga and one Zn)", "note": "In HSE06 these two charges are never the lowest together. In HSE06's charge +5 the passivant has left the vacancy's neighbours, and bonds only to O75 and O86. That charge's energies and levels are those of the open vacancy with the passivant beside it. In HSE06's charge +4 the passivant has left the vacancy's neighbours, and bonds only to O75 and O86. That charge's energies and levels are those of the open vacancy with the passivant beside it. Bare: In r²SCAN charge +2 lies 1.48 eV lower, by its relaxation alone, once the defect has moved to a site nearby, which isn't counted here. Bare: In charge +2 and 0 the atoms ended in different forms in HSE06 and r²SCAN, so part of their difference is one of structure. With the passivant: In HSE06 these atoms have left their sites in the clean stack, by up to 1.8 Å: in charge +5 and +4, Ga20. The energies and levels of such a charge include that rearrangement. With the passivant: In charge 0 the atoms ended in different forms in HSE06 and r²SCAN, so part of their difference is one of structure. With the passivant: In HSE06's charge +5 and +4 the stack has rebonded well beyond the defect, and an atom over 5 Å away has moved by over 1 Å. Its energy and levels include that rearrangement. With the passivant: In HSE06 the far atoms' potential fits the model of charge +5 and +4 poorly, so its correction is less sure. ", "HSE06": 1.48, "HISS": 1.76, "r²SCAN": 0.41}, {"member": "at a depth of 6.6 Å (O110, which was bonded to three Ga and one In)", "note": "In HSE06 these two charges are never the lowest together. In HSE06's charge +5 the passivant has left the vacancy's neighbours, and bonds only to O208 and O119. The vacancy has itself moved or spread, so that charge's energies and levels include a rearrangement, which the bare defect's may lack. In HSE06's charge +4 the passivated vacancy has moved or spread, by the test that the bare one has. Such a charge's energies and levels include that rearrangement. Bare: In r²SCAN charge +2 lies 0.92 eV lower, by its relaxation alone, once the defect has moved to a site nearby, which isn't counted here. Bare: In charge +2 and 0 the atoms ended in different forms in HSE06 and r²SCAN, so part of their difference is one of structure. With the passivant: In r²SCAN charge +1 lies 0.12 eV lower, by its relaxation alone, once the defect has moved to a site nearby, which isn't counted here. With the passivant: In HSE06 these atoms have left their sites in the clean stack, by up to 3.2 Å: in charge +5, +3, +2 and +1, O119; in charge +4, N246 and O119. The energies and levels of such a charge include that rearrangement. With the passivant: In charge +1 the atoms ended in different forms in HSE06 and r²SCAN, so part of their difference is one of structure. With the passivant: In HSE06's charge +5 and +4 the stack has rebonded well beyond the defect, and an atom over 5 Å away has moved by over 1 Å. Its energy and levels include that rearrangement. With the passivant: In HSE06 the far atoms' potential fits the model of charge +5 and +4 poorly, so its correction is less sure. ", "HSE06": 1.53, "HISS": 2.05, "TASK": 0.16, "r²SCAN": 0.3}]}, {"quantity": "the level 0/−1 with the passivant, in eV over the valence edge of amorphous InGaZnO₄", "methods_and_checks": ["Plane-wave PAW DFT, with waves that fade out about a cutoff of 510 eV and end at 561, the one k-point (¼, ¼, ¼) and 0.01 eV of Gaussian smearing. The meta-GGA r²SCAN and the screened hybrid HSE06 each relaxed all the atoms, at a fixed lattice. The learned potential PET-MAD proposed the forms. Each defect is in its lowest held charge, and a group such as OH is whole unless a note says otherwise. A layer's band edges are calculated apart, in the same functional on a k-mesh, and lined up by the potential at its inner atoms. They are the bulk material's, and lack a thin layer's confinement, though a monolayer's are those of the lone sheet. A crystal's have r²SCAN's shift from spin–orbit coupling, which nothing else has, and a glass's lie in the tails of its bands. Against 10 measured activation energies of H₂'s reaction with dangling bonds and of the H's loss, with zero-point terms, HSE06 was 0.35 eV off on average (16% of their size). That missed our marks, but beat predicting no change between like cases. The others' mean misses were: HISS 0.36 eV (17%), r²SCAN 0.39 eV (18%). At the Si and Ge of a channel, its barriers counted from H₂ in the gas were on average 0.33 eV too low (21%), and its energies to free an H atom 0.48 eV too high (18%). Some of the measured barriers count from H₂ dissolved in the oxide, which could move that first error by 0.1 eV (6%) either way. Those are all in Si, SiGe, SiC or SiO₂, and no other material's, passivant's or step's energy was checked. r²SCAN's anharmonic X–H stretches were on average 2.6% from 12 measured ones, some of them on free surfaces. That failed our check, as it did no better between like cases than predicting no change. Against 10 measured levels of dangling bonds at Si and SiC under SiO₂, HSE06 was 0.58 eV off on average (28% of the gap). That failed our check, as it did no better between like cases than predicting no change. On Si its +1/0 levels were on average 0.31 eV too low (28%), and its 0/−1 levels 0.13 eV too high (12%). Against 46 measured levels of main-group defects in bulk crystals, placed in the middle of such stacks' channels, HSE06 gave a value for 43, and was 0.13 eV off on average (7% of the gap). That missed our marks, but beat predicting no change between like cases. Against 24 measured levels of transition metals placed likewise, HSE06 was 0.18 eV off on average (13% of the gap). That passed our check. Against 9 measured levels in insulators, which are less surely assigned, HSE06 gave a value for 7, and was 0.54 eV off on average (8% of the insulator's calculated gap), mostly too low. That missed our marks, but beat predicting no change between like cases. Against 36 measured valence offsets at insulators, HSE06 was 0.73 eV off on average (36% of their size), mostly too low. That missed our marks, but beat predicting no change between like cases. HSE06's isotropic hyperfine couplings were a median of 22% from 9 measured ones. That missed our marks, but beat predicting no change between like cases. For amorphous SiO₂ on amorphous InGaZnO₄ (model 2), the HSE06 barrier for holes from amorphous InGaZnO₄ into amorphous SiO₂, as a mean over its interfaces, is 0.48 eV (30%) under one laboratory's measurement."], "members": [{"member": "at a depth of 1.2 Å (O76, which was bonded to two Zn and one In)", "note": "Bare: In HSE06's charge +2 every held start rebonded, so that the defect left the site at which it was made, or spread into the glass. A level to a charge that stayed includes that rearrangement, which needn't be undone when the carrier returns. Bare: In r²SCAN charge +2 lies 0.60 eV lower, by its relaxation alone, once the defect has moved to a site nearby, which r²SCAN's values leave out and the other functionals' include. So its levels and U with that charge don't compare with theirs. Bare: In charge +2 the atoms ended in different forms in HSE06 and r²SCAN, so part of their difference is one of structure. With the passivant: In r²SCAN charge +3 lies 0.73 eV lower, by its relaxation alone, once the defect has moved to a site nearby, which isn't counted here. With the passivant: In HSE06 these atoms have left their sites in the clean stack, by up to 3.8 Å: in charge +5, O77, O120 and O134; in charge +4, O120 and O134; in charge +3, O77. The energies and levels of such a charge include that rearrangement. With the passivant: In HSE06's charge +5 and +4 the stack has rebonded well beyond the defect, and an atom over 5 Å away has moved by over 1 Å. Its energy and levels include that rearrangement. With the passivant: In HSE06 the far atoms' potential fits the model of charge +5 and +4 poorly, so its correction is less sure. ", "HSE06": 2.78, "HISS": 3.58, "TASK": 1.68}, {"member": "at a depth of 2.3 Å (O106, which was bonded to one Ga, one In and one Zn)", "note": "In HSE06 these two charges are never the lowest together. Bare: In HSE06's charge +2 every held start rebonded, so that the defect left the site at which it was made, or spread into the glass. A level to a charge that stayed includes that rearrangement, which needn't be undone when the carrier returns. Bare: In HSE06 these atoms have left their sites in the clean stack, by up to 3.5 Å: in charge 0, Ga19 and Zn44. The energies and levels of such a charge include that rearrangement. Bare: In charge 0 the atoms ended in different forms in HSE06 and r²SCAN, so part of their difference is one of structure. With the passivant: In HSE06 these atoms have left their sites in the clean stack, by up to 2.9 Å: in charge +5 and +4, O113, O127 and O183; in charge +3, +2 and +1, O113 and O183. The energies and levels of such a charge include that rearrangement. With the passivant: In charge +3 the atoms ended in different forms in HSE06 and r²SCAN, so part of their difference is one of structure. With the passivant: In HSE06's charge +5, +4, +3, +2 and +1 the stack has rebonded well beyond the defect, and an atom over 5 Å away has moved by over 1 Å. Its energy and levels include that rearrangement. With the passivant: In HSE06 the far atoms' potential fits the model of charge +5, +4 and +3 poorly, so its correction is less sure.", "HISS": 2.57, "TASK": 0.89, "r²SCAN": 1.03}, {"member": "at a depth of 3.2 Å (O131, which was bonded to two Ga and one Zn)", "note": "In HSE06 these two charges are never the lowest together. In HSE06's charge +5 the passivant has left the vacancy's neighbours, and bonds only to O75 and O86. That charge's energies and levels are those of the open vacancy with the passivant beside it. In HSE06's charge +4 the passivant has left the vacancy's neighbours, and bonds only to O75 and O86. That charge's energies and levels are those of the open vacancy with the passivant beside it. Bare: In r²SCAN charge +2 lies 1.48 eV lower, by its relaxation alone, once the defect has moved to a site nearby, which isn't counted here. Bare: In charge +2 and 0 the atoms ended in different forms in HSE06 and r²SCAN, so part of their difference is one of structure. With the passivant: In HSE06 these atoms have left their sites in the clean stack, by up to 1.8 Å: in charge +5 and +4, Ga20. The energies and levels of such a charge include that rearrangement. With the passivant: In charge 0 the atoms ended in different forms in HSE06 and r²SCAN, so part of their difference is one of structure. With the passivant: In HSE06's charge +5 and +4 the stack has rebonded well beyond the defect, and an atom over 5 Å away has moved by over 1 Å. Its energy and levels include that rearrangement. With the passivant: In HSE06 the far atoms' potential fits the model of charge +5 and +4 poorly, so its correction is less sure. ", "HSE06": 1.0, "HISS": 1.6, "TASK": 0.1, "r²SCAN": 0.29}, {"member": "at a depth of 6.6 Å (O110, which was bonded to three Ga and one In)", "note": "In HSE06 these two charges are never the lowest together. In HSE06's charge +5 the passivant has left the vacancy's neighbours, and bonds only to O208 and O119. The vacancy has itself moved or spread, so that charge's energies and levels include a rearrangement, which the bare defect's may lack. In HSE06's charge +4 the passivated vacancy has moved or spread, by the test that the bare one has. Such a charge's energies and levels include that rearrangement. Bare: In r²SCAN charge +2 lies 0.92 eV lower, by its relaxation alone, once the defect has moved to a site nearby, which isn't counted here. Bare: In charge +2 and 0 the atoms ended in different forms in HSE06 and r²SCAN, so part of their difference is one of structure. With the passivant: In r²SCAN charge +1 lies 0.12 eV lower, by its relaxation alone, once the defect has moved to a site nearby, which isn't counted here. With the passivant: In HSE06 these atoms have left their sites in the clean stack, by up to 3.2 Å: in charge +5, +3, +2 and +1, O119; in charge +4, N246 and O119. The energies and levels of such a charge include that rearrangement. With the passivant: In charge +1 the atoms ended in different forms in HSE06 and r²SCAN, so part of their difference is one of structure. With the passivant: In HSE06's charge +5 and +4 the stack has rebonded well beyond the defect, and an atom over 5 Å away has moved by over 1 Å. Its energy and levels include that rearrangement. With the passivant: In HSE06 the far atoms' potential fits the model of charge +5 and +4 poorly, so its correction is less sure. ", "HSE06": 1.28, "HISS": 1.84, "TASK": 0.44, "r²SCAN": 0.52}]}, {"quantity": "the level +4/+2 with the passivant, in eV over the valence edge of amorphous InGaZnO₄", "methods_and_checks": ["Plane-wave PAW DFT, with waves that fade out about a cutoff of 510 eV and end at 561, the one k-point (¼, ¼, ¼) and 0.01 eV of Gaussian smearing. The meta-GGA r²SCAN and the screened hybrid HSE06 each relaxed all the atoms, at a fixed lattice. The learned potential PET-MAD proposed the forms. Each defect is in its lowest held charge, and a group such as OH is whole unless a note says otherwise. A layer's band edges are calculated apart, in the same functional on a k-mesh, and lined up by the potential at its inner atoms. They are the bulk material's, and lack a thin layer's confinement, though a monolayer's are those of the lone sheet. A crystal's have r²SCAN's shift from spin–orbit coupling, which nothing else has, and a glass's lie in the tails of its bands. Against 10 measured activation energies of H₂'s reaction with dangling bonds and of the H's loss, with zero-point terms, HSE06 was 0.35 eV off on average (16% of their size). That missed our marks, but beat predicting no change between like cases. The others' mean misses were: HISS 0.36 eV (17%), r²SCAN 0.39 eV (18%). At the Si and Ge of a channel, its barriers counted from H₂ in the gas were on average 0.33 eV too low (21%), and its energies to free an H atom 0.48 eV too high (18%). Some of the measured barriers count from H₂ dissolved in the oxide, which could move that first error by 0.1 eV (6%) either way. Those are all in Si, SiGe, SiC or SiO₂, and no other material's, passivant's or step's energy was checked. r²SCAN's anharmonic X–H stretches were on average 2.6% from 12 measured ones, some of them on free surfaces. That failed our check, as it did no better between like cases than predicting no change. Against 10 measured levels of dangling bonds at Si and SiC under SiO₂, HSE06 was 0.58 eV off on average (28% of the gap). That failed our check, as it did no better between like cases than predicting no change. On Si its +1/0 levels were on average 0.31 eV too low (28%), and its 0/−1 levels 0.13 eV too high (12%). Against 46 measured levels of main-group defects in bulk crystals, placed in the middle of such stacks' channels, HSE06 gave a value for 43, and was 0.13 eV off on average (7% of the gap). That missed our marks, but beat predicting no change between like cases. Against 24 measured levels of transition metals placed likewise, HSE06 was 0.18 eV off on average (13% of the gap). That passed our check. Against 9 measured levels in insulators, which are less surely assigned, HSE06 gave a value for 7, and was 0.54 eV off on average (8% of the insulator's calculated gap), mostly too low. That missed our marks, but beat predicting no change between like cases. Against 36 measured valence offsets at insulators, HSE06 was 0.73 eV off on average (36% of their size), mostly too low. That missed our marks, but beat predicting no change between like cases. HSE06's isotropic hyperfine couplings were a median of 22% from 9 measured ones. That missed our marks, but beat predicting no change between like cases. For amorphous SiO₂ on amorphous InGaZnO₄ (model 2), the HSE06 barrier for holes from amorphous InGaZnO₄ into amorphous SiO₂, as a mean over its interfaces, is 0.48 eV (30%) under one laboratory's measurement."], "members": [{"member": "at a depth of 2.3 Å (O106, which was bonded to one Ga, one In and one Zn)", "note": "Bare: In HSE06's charge +2 every held start rebonded, so that the defect left the site at which it was made, or spread into the glass. A level to a charge that stayed includes that rearrangement, which needn't be undone when the carrier returns. Bare: In HSE06 these atoms have left their sites in the clean stack, by up to 3.5 Å: in charge 0, Ga19 and Zn44. The energies and levels of such a charge include that rearrangement. Bare: In charge 0 the atoms ended in different forms in HSE06 and r²SCAN, so part of their difference is one of structure. With the passivant: In HSE06 these atoms have left their sites in the clean stack, by up to 2.9 Å: in charge +5 and +4, O113, O127 and O183; in charge +3, +2 and +1, O113 and O183. The energies and levels of such a charge include that rearrangement. With the passivant: In charge +3 the atoms ended in different forms in HSE06 and r²SCAN, so part of their difference is one of structure. With the passivant: In HSE06's charge +5, +4, +3, +2 and +1 the stack has rebonded well beyond the defect, and an atom over 5 Å away has moved by over 1 Å. Its energy and levels include that rearrangement. With the passivant: In HSE06 the far atoms' potential fits the model of charge +5, +4 and +3 poorly, so its correction is less sure.", "HSE06": 1.39}, {"member": "at a depth of 6.6 Å (O110, which was bonded to three Ga and one In)", "note": "In HSE06's charge +5 the passivant has left the vacancy's neighbours, and bonds only to O208 and O119. The vacancy has itself moved or spread, so that charge's energies and levels include a rearrangement, which the bare defect's may lack. In HSE06's charge +4 the passivated vacancy has moved or spread, by the test that the bare one has. Such a charge's energies and levels include that rearrangement. Bare: In r²SCAN charge +2 lies 0.92 eV lower, by its relaxation alone, once the defect has moved to a site nearby, which isn't counted here. Bare: In charge +2 and 0 the atoms ended in different forms in HSE06 and r²SCAN, so part of their difference is one of structure. With the passivant: In r²SCAN charge +1 lies 0.12 eV lower, by its relaxation alone, once the defect has moved to a site nearby, which isn't counted here. With the passivant: In HSE06 these atoms have left their sites in the clean stack, by up to 3.2 Å: in charge +5, +3, +2 and +1, O119; in charge +4, N246 and O119. The energies and levels of such a charge include that rearrangement. With the passivant: In charge +1 the atoms ended in different forms in HSE06 and r²SCAN, so part of their difference is one of structure. With the passivant: In HSE06's charge +5 and +4 the stack has rebonded well beyond the defect, and an atom over 5 Å away has moved by over 1 Å. Its energy and levels include that rearrangement. With the passivant: In HSE06 the far atoms' potential fits the model of charge +5 and +4 poorly, so its correction is less sure. "}]}, {"quantity": "the level +1/−1 with the passivant, in eV over the valence edge of amorphous InGaZnO₄", "methods_and_checks": ["Plane-wave PAW DFT, with waves that fade out about a cutoff of 510 eV and end at 561, the one k-point (¼, ¼, ¼) and 0.01 eV of Gaussian smearing. The meta-GGA r²SCAN and the screened hybrid HSE06 each relaxed all the atoms, at a fixed lattice. The learned potential PET-MAD proposed the forms. Each defect is in its lowest held charge, and a group such as OH is whole unless a note says otherwise. A layer's band edges are calculated apart, in the same functional on a k-mesh, and lined up by the potential at its inner atoms. They are the bulk material's, and lack a thin layer's confinement, though a monolayer's are those of the lone sheet. A crystal's have r²SCAN's shift from spin–orbit coupling, which nothing else has, and a glass's lie in the tails of its bands. Against 10 measured activation energies of H₂'s reaction with dangling bonds and of the H's loss, with zero-point terms, HSE06 was 0.35 eV off on average (16% of their size). That missed our marks, but beat predicting no change between like cases. The others' mean misses were: HISS 0.36 eV (17%), r²SCAN 0.39 eV (18%). At the Si and Ge of a channel, its barriers counted from H₂ in the gas were on average 0.33 eV too low (21%), and its energies to free an H atom 0.48 eV too high (18%). Some of the measured barriers count from H₂ dissolved in the oxide, which could move that first error by 0.1 eV (6%) either way. Those are all in Si, SiGe, SiC or SiO₂, and no other material's, passivant's or step's energy was checked. r²SCAN's anharmonic X–H stretches were on average 2.6% from 12 measured ones, some of them on free surfaces. That failed our check, as it did no better between like cases than predicting no change. Against 10 measured levels of dangling bonds at Si and SiC under SiO₂, HSE06 was 0.58 eV off on average (28% of the gap). That failed our check, as it did no better between like cases than predicting no change. On Si its +1/0 levels were on average 0.31 eV too low (28%), and its 0/−1 levels 0.13 eV too high (12%). Against 46 measured levels of main-group defects in bulk crystals, placed in the middle of such stacks' channels, HSE06 gave a value for 43, and was 0.13 eV off on average (7% of the gap). That missed our marks, but beat predicting no change between like cases. Against 24 measured levels of transition metals placed likewise, HSE06 was 0.18 eV off on average (13% of the gap). That passed our check. Against 9 measured levels in insulators, which are less surely assigned, HSE06 gave a value for 7, and was 0.54 eV off on average (8% of the insulator's calculated gap), mostly too low. That missed our marks, but beat predicting no change between like cases. Against 36 measured valence offsets at insulators, HSE06 was 0.73 eV off on average (36% of their size), mostly too low. That missed our marks, but beat predicting no change between like cases. HSE06's isotropic hyperfine couplings were a median of 22% from 9 measured ones. That missed our marks, but beat predicting no change between like cases. For amorphous SiO₂ on amorphous InGaZnO₄ (model 2), the HSE06 barrier for holes from amorphous InGaZnO₄ into amorphous SiO₂, as a mean over its interfaces, is 0.48 eV (30%) under one laboratory's measurement."], "members": [{"member": "at a depth of 2.3 Å (O106, which was bonded to one Ga, one In and one Zn)", "note": "Bare: In HSE06's charge +2 every held start rebonded, so that the defect left the site at which it was made, or spread into the glass. A level to a charge that stayed includes that rearrangement, which needn't be undone when the carrier returns. Bare: In HSE06 these atoms have left their sites in the clean stack, by up to 3.5 Å: in charge 0, Ga19 and Zn44. The energies and levels of such a charge include that rearrangement. Bare: In charge 0 the atoms ended in different forms in HSE06 and r²SCAN, so part of their difference is one of structure. With the passivant: In HSE06 these atoms have left their sites in the clean stack, by up to 2.9 Å: in charge +5 and +4, O113, O127 and O183; in charge +3, +2 and +1, O113 and O183. The energies and levels of such a charge include that rearrangement. With the passivant: In charge +3 the atoms ended in different forms in HSE06 and r²SCAN, so part of their difference is one of structure. With the passivant: In HSE06's charge +5, +4, +3, +2 and +1 the stack has rebonded well beyond the defect, and an atom over 5 Å away has moved by over 1 Å. Its energy and levels include that rearrangement. With the passivant: In HSE06 the far atoms' potential fits the model of charge +5, +4 and +3 poorly, so its correction is less sure.", "HSE06": 2.08, "HISS": 2.6, "r²SCAN": 1.15}, {"member": "at a depth of 3.2 Å (O131, which was bonded to two Ga and one Zn)", "note": "In HSE06's charge +5 the passivant has left the vacancy's neighbours, and bonds only to O75 and O86. That charge's energies and levels are those of the open vacancy with the passivant beside it. In HSE06's charge +4 the passivant has left the vacancy's neighbours, and bonds only to O75 and O86. That charge's energies and levels are those of the open vacancy with the passivant beside it. Bare: In r²SCAN charge +2 lies 1.48 eV lower, by its relaxation alone, once the defect has moved to a site nearby, which isn't counted here. Bare: In charge +2 and 0 the atoms ended in different forms in HSE06 and r²SCAN, so part of their difference is one of structure. With the passivant: In HSE06 these atoms have left their sites in the clean stack, by up to 1.8 Å: in charge +5 and +4, Ga20. The energies and levels of such a charge include that rearrangement. With the passivant: In charge 0 the atoms ended in different forms in HSE06 and r²SCAN, so part of their difference is one of structure. With the passivant: In HSE06's charge +5 and +4 the stack has rebonded well beyond the defect, and an atom over 5 Å away has moved by over 1 Å. Its energy and levels include that rearrangement. With the passivant: In HSE06 the far atoms' potential fits the model of charge +5 and +4 poorly, so its correction is less sure. ", "HISS": 1.68, "r²SCAN": 0.35}]}]}